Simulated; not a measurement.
{"formula": "YRu2SiC", "space_group": "Cmcm", "property": "optical response and colour of a metal", "method": {"name": "r²SCAN", "program": "dft", "known_error": "In our tests on 21 metals, its reflectance near 633 nm missed the measured one by 4 percentage points in the median, but by 19 to 28 in copper, TiN and AuAl₂, and in an earlier test by 38 in VN."}, "notes": ["The spectrum is that of independent particles, without local fields or spin–orbit coupling. The free electrons' damping isn't calculated, but taken as 0.1 eV. The transitions between bands are smeared by 0.1 eV, and their lifetimes, which would smooth peaks and dips, are left out.", "A reflectance is a flat surface's at normal incidence, and the colour is that of its mirror reflection in daylight. They and ε are means over polarisations. The film is free-standing and has that mean ε, and the sunlight is AM1.5G. The sphere is far smaller than the wavelength, and a value for a range is a mean over photon energy.", "The lowest plasmon is taken as the first energy at which ε₁ rises through zero with an ε₂ under 2, or under 5 if that zero is sharp. The strongest peak of energy loss can lie far higher. Over 8 eV ε₁ often grazes zero, so the plasmon can be many eV wide, and another zero could have counted. Its energy hasn't been tested against measurement."], "structure": {"cell": {"a": 3.803, "b": 11.051, "c": 7.113}, "sites": [["Y", "4c", 0, 0.4522, 0.25], ["Ru", "8f", 0, 0.164, 0.0568], ["Si", "4c", 0, 0.7305, 0.25], ["C", "4a", 0, 0, 0]], "relaxed_in": "r²SCAN", "starting_structure": "a calculated one from the Materials Project"}, "values": {"unscreened_plasma_energy_of_free_electrons_eV": 3.46, "least_unscreened_plasma_energy_over_polarisations_eV": 2.9, "polarisation_of_plasmon_and_onset": "along c", "lowest_plasmon_eV": 18.84, "interband_onset_eV": null, "reflectance_percent": {"450 nm": 45, "550 nm": 49, "633 nm": 48, "650 nm": 49}, "permittivity_at_633_nm": {"ε1": 3.4, "ε2": 18}, "interband_ε2": {"0.5 eV": 62, "0.75 eV": 35, "1 eV": 27, "1.25 eV": 22, "1.5 eV": 19, "2 eV": 18, "3 eV": 16, "5 eV": 8.9}, "colour_CIELAB": {"L*": 75, "a*": -2, "b*": 3, "C*": 4}, "sunlight_absorbed_by_an_opaque_piece_percent": 47, "daylight_through_a_10_nm_film_percent": 25, "width_of_hyperbolic_range_eV": 0.0, "absorption_of_a_small_sphere_in_water_um2_per_um3": {"400 to 700 nm": 14, "700 to 1350 nm": 6.8}, "mean_interband_ε2_from_800_to_2500_nm": 30}, "ground_state": {"method": "r²SCAN", "program": "dft", "energy_above_hull_meV_per_atom": 0, "magnetic_order": "none"}, "notes_on_the_results": {"notes": ["The free electrons' plasma energy is 3.46 eV (3.4 along a, 2.9 along b and 4.0 along c). The plasmon is given for light polarised along c, where the crystal conducts best. That polarisation's ε₁ first rises through zero at 1.41 eV, but with an ε₂ of 10 that is too damped to count as a plasmon. The lowest zero that is sharp, or has little loss, is the plasmon at 18.84 eV.", "For light polarised along c, the ε₂ of the transitions between bands is already over 1 at 0.3 eV, the lowest energy that is looked at, so no onset is given. A clear window, in which it stays under 1 just above the plasmon, is looked for only where the plasmon lies under 5 eV.", "At 633 nm, by axis, ε is 5.4 + 15i along a, 0.31 + 26i along b and 4.4 + 14i along c. Depending on the polarisation, it reflects 44% along a, 58% along b and 43% along c, a contrast of 14 points by the unrounded values.", "The absorption of a small sphere of it in water has no strong, clear peak between 0.5 and 5 eV, but rises to 51 μm² per μm³ by 5 eV. The sphere's plasmon needs ε₁ near −3.5 and a small ε₂.", "From 5.35 eV to 8 eV, the highest that is looked at, ε₁ is negative for one polarisation and positive for another, and that is the widest of several such stretches. But to count as hyperbolic it has to be larger in size than ε₂ in both, and no such range is 0.05 eV wide. Within that stretch it comes nearest at 6.40 eV, where ε is 1.3 + 5.9i along a, −2.6 + 7.3i along b and −0.81 + 7.8i along c."]}, "run_times": {"this_property": ["r²SCAN single point with independent-particle optics (10 atoms, 384 k-points, 76 empty bands, k·p interpolation between the k-points): 18 min on 4 vCPUs (AMD EPYC)."]}}